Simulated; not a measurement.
{"formula": "Bi6VO12", "space_group": "R-3", "property": "relaxed structure and formation energy", "method": {"name": "r²SCAN", "program": "dft", "known_error": "On oxides and halides in our tests, it missed measured formation enthalpies by 0.07 eV per atom and volumes by 1% on average. Its competing phases and elements may have used any of our builds. Put on one zero, their energies agreed within 0.13 meV per atom in nine of ten, but about one magnetic run in fifty ended in another state."}, "notes": ["A learned potential took the relaxation's first steps, and DFT finished it. No distortion of lower symmetry was looked for, except any that an order of spins or orbitals brings, so the crystal may be unstable against one.", "The values with spin–orbit coupling rest on a further run, with no atom moved. All the others leave it out. In our tests on four compounds of Pb, formation energies lay 0.12 eV per atom below measured enthalpies on average without the coupling, and 0.03 below with it.", "The hull is built from a list of measured and predicted phases of these elements, in the same method. Most of those were relaxed by a learned potential and then loosely by DFT, which in a few left the potential's cell as it was.", "In our tests the cohesive energies of 22 transition metals missed by 0.4 eV per atom on average, and a compound carries its elements' errors in proportion.", "Without spin–orbit coupling, which lowers free atoms of Tl, Pb, Bi and Po, the cohesive energy is too high.", "A label such as O1 counts that element's sites, in the structure's order.", "The formation energy is relative to rhombohedral Bi, bcc V and O₂ molecules.", "Our list of phases has no other structure of this formula, so none was compared."], "caution": "Some of these results are doubtful; see the notes after them.", "values": {"formation_energy_eV_per_atom": -1.427, "energy_above_hull_meV_per_atom": 103, "cohesive_energy_eV_per_atom": 4.19, "band_gap_eV": 0.0, "states_at_fermi_level_per_eV_per_atom": null, "unenhanced_sommerfeld_coefficient_mJ_per_K2_per_mol_of_atoms": null, "density_g_per_cm3": 8.9, "volume_Å3_per_atom": 14.69, "magnetic_order": "none", "formation_energy_with_spin_orbit_eV_per_atom": -1.28, "band_gap_with_spin_orbit_eV": 0.0, "states_at_fermi_level_with_spin_orbit_per_eV_per_atom": null, "dimensions_of_bonding": 3, "is_polar": false, "nearest_neighbours_Å": {"V–O": 1.9, "Bi–O": 2.17}, "neighbours": {"Bi": "7 O (3 at 2.17 to 2.19 and 4 at 2.56 to 2.80 Å)", "V": "6 O at 1.90 Å [VO₆ octahedron]", "O1": "1 V at 1.90 Å and 3 Bi (1 at 2.19, 1 at 2.73 and 1 at 2.80 Å)", "O2": "4 Bi (2 at 2.17 to 2.18 and 2 at 2.56 to 2.61 Å, the nearest two 131° apart)"}, "shortest_distances_of_other_pairs_Å": {"Bi–Bi": 3.77, "Bi–V": 3.79}, "lowest_mixture_of_other_formulas": [{"formula": "Bi4V2O11", "space_group": "P2_1/c", "share_of_atoms": 0.358, "formation_energy_eV_per_atom": -1.881, "structure_is_from": "the Materials Project"}, {"formula": "Bi24V2O41", "space_group": "P222", "share_of_atoms": 0.353, "formation_energy_eV_per_atom": -1.446, "structure_is_from": "the Materials Project"}, {"formula": "Bi4O7", "space_group": "P-1", "share_of_atoms": 0.289, "formation_energy_eV_per_atom": -1.197, "structure_is_from": "the Materials Project"}], "energy_above_that_mixture_meV_per_atom": 103}, "structure": {"cell": {"a": 10.185, "c": 9.321}, "sites": [["Bi", "18f", 0.0494, 0.2452, 0.6642], ["V", "3a", 0, 0, 0], ["O", "18f", 0.0419, 0.1713, 0.8865], ["O", "18f", 0.0408, 0.2048, 0.3869]], "relaxed_in": "r²SCAN", "before_relaxation": {"source": "a calculated one from the Alexandria database", "space_group": "R-3", "cell": {"a": 10.204, "c": 9.458}, "sites": [["Bi", "18f", 0.0495, 0.2514, 0.6597], ["V", "3a", 0, 0, 0], ["O", "18f", 0.0413, 0.1752, 0.8879], ["O", "18f", 0.0408, 0.2121, 0.3924]]}}, "notes_on_the_results": {"notes": ["Through its 7 O, Bi shares edges with 8 Bi and 1 V, and corners with 2 Bi and 1 V. Through its 6 O, V shares edges with 6 Bi, and corners with 6 Bi.", "By learned potentials' estimate, a mixture with Bi₃VO₇ (from OQMD, space group P-1), which is large and not calculated here, lies about 6 meV per atom below the lowest calculated mixture of competing phases. That is too little for an estimate to count, so the energy above the hull may be too low. The estimate rests on a structure that a learned potential relaxed, and DFT didn't.", "No lower state came from starting with parallel or opposed spins. The first, coarse run had moments, which died in the relaxation.", "Its Fermi level lies about 0.3 eV below a gap of about 1.5 eV, with 1 hole between them for every 19 atoms.", "No value is given for the states at the Fermi level or the Sommerfeld coefficient, since the states vary too steeply with energy there for an average to describe them."]}, "run_times": {"relaxation_and_ground_state": ["The learned potential PET-OMat, first guess at the structure, which DFT may not use (19 atoms): 7 s on 4 vCPUs (Intel Xeon).", "r²SCAN single point, 4 runs (19 atoms): from 10 s (54 k-points, spin-polarised) to 38 s (325 k-points) on 4 vCPUs, summing to 71 s.", "r²SCAN single point, 5 runs (spin-polarised, light settings): from 8 s (19 atoms, 5×5×5 k-mesh) to 37 s (38 atoms, 64 k-points) on 16 vCPUs, summing to 77 s.", "r²SCAN relaxation (19 atoms, 160 k-points, spin-polarised, 8 steps): 1.9 min on 4 vCPUs (Intel Xeon 6975P-C).", "r²SCAN relaxation (19 atoms, 160 k-points, spin-polarised, 8 steps): 48 s on 16 vCPUs (Intel Xeon).", "r²SCAN single point with band energies (19 atoms, 160 k-points, bands at 156 k-points): 3 s on one H100 GPU.", "r²SCAN single point with density of states (19 atoms, 80 k-points, 640-point k-mesh for the density of states): 18 s on 16 vCPUs (AMD EPYC).", "r²SCAN+SOC single point with density of states (19 atoms, 80 k-points, 640-point k-mesh for the density of states): 4 s on one H100 GPU.", "Together these used 51 vCPU-minutes and 7 s of an H100."]}}